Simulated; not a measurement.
{"formula": "TiCuZn", "space_group": "P-62m", "property": "relaxed structure and formation energy", "method": {"name": "r²SCAN", "program": "dft", "known_error": "On alloys and other crystals with few anions or none in our tests, it missed measured formation enthalpies by 0.05 eV per atom and volumes by 1.5% on average. Its competing phases and elements may have used any of our builds. Put on one zero, their energies agreed within 0.13 meV per atom in nine of ten, but about one magnetic run in fifty ended in another state."}, "notes": ["A learned potential took the relaxation's first steps, and DFT finished it. No distortion of lower symmetry was looked for, except any that an order of spins or orbitals brings, so the crystal may be unstable against one.", "The hull is built from a list of measured and predicted phases of these elements, in the same method. Most of those were relaxed by a learned potential and then loosely by DFT, which in a few left the potential's cell as it was.", "In our tests the cohesive energies of 22 transition metals missed by 0.4 eV per atom on average, and a compound carries its elements' errors in proportion.", "The states at the Fermi level are averaged over about 0.1 eV.", "A label such as Cu1 counts that element's sites, in the structure's order.", "The formation energy is relative to ω-Ti (lower in r²SCAN than its usual form), fcc Cu and hcp Zn.", "r²SCAN can give a metal moments that are too large, or that the real one lacks, and can choose the wrong order."], "caution": "Some of these results are doubtful; see the notes after them.", "values": {"formation_energy_eV_per_atom": -0.186, "energy_above_hull_meV_per_atom": 29, "cohesive_energy_eV_per_atom": 3.54, "band_gap_eV": 0.0, "states_at_fermi_level_per_eV_per_atom": 0.48, "unenhanced_sommerfeld_coefficient_mJ_per_K2_per_mol_of_atoms": 1.14, "density_g_per_cm3": 7.01, "volume_Å3_per_atom": 13.97, "magnetic_order": "ferromagnetic", "kind_of_order_is_decided_in_this_method": false, "net_moment_μB_per_formula_unit": 0.74, "dimensions_of_bonding": 3, "is_polar": false, "nearest_neighbours_Å": {"Cu–Zn": 2.48, "Ti–Cu": 2.63}, "neighbours": {"Ti": "5 Cu (4 at 2.63 and 1 at 2.72 Å), 6 Zn (2 at 2.76 and 4 at 2.84 Å) and 2 Ti at 2.89 Å", "Cu1": "6 Zn at 2.48 Å, 3 Ti at 2.72 Å and 2 Cu at 2.89 Å", "Cu2": "3 Zn at 2.55 Å, 6 Ti at 2.63 Å and 2 Cu at 2.89 Å", "Zn": "4 Cu (2 at 2.48 and 2 at 2.55 Å), 6 Ti (2 at 2.76 and 4 at 2.84 Å) and 2 Zn at 2.89 Å [anticuboctahedron]"}, "lowest_mixture_of_other_formulas": [{"formula": "TiCu2Zn", "space_group": "Fm-3m", "share_of_atoms": 0.667, "formation_energy_eV_per_atom": -0.19, "structure_is_from": "the Materials Project"}, {"formula": "TiZn", "space_group": "P4/mmm", "share_of_atoms": 0.333, "formation_energy_eV_per_atom": -0.263, "structure_is_by_analogy": true}], "energy_above_that_mixture_meV_per_atom": 29}, "structure": {"cell": {"a": 7.085, "c": 2.892}, "sites": [["Ti", "3f", 0.3846, 0, 0], ["Cu", "1a", 0, 0, 0], ["Cu", "2d", "1/3", "2/3", 0.5], ["Zn", "3g", 0.7158, 0, 0.5]], "relaxed_in": "r²SCAN", "before_relaxation": {"source": "a calculated one from the Alexandria database", "space_group": "P-62m", "cell": {"a": 7.311, "c": 2.761}, "sites": [["Ti", "3f", 0.3751, 0, 0], ["Cu", "1a", 0, 0, 0], ["Cu", "2d", "1/3", "2/3", 0.5], ["Zn", "3g", 0.7072, 0, 0.5]]}}, "notes_on_the_results": {"notes": ["Another structure of this formula, one from Alexandria in space group P-6m2, lies 25 meV per atom above the crystal.", "The magnetic order is undecided, since the lowest states are too close to rank with confidence."]}, "run_times": {"relaxation_and_ground_state": ["The learned potential PET-MAD, first guess at the structure, which DFT may not use (9 atoms): 10 s on 4 vCPUs (Intel Xeon).", "r²SCAN single point, 13 runs (9 atoms): from 10 s (300 k-points, light settings) to 46 s (960 k-points, spin-polarised) on 4 vCPUs, summing to 5.2 min.", "r²SCAN single point, 7 runs (spin-polarised): from 20 s (9 atoms, 720 k-points) to 83 s (36 atoms, 240 k-points) on 16 vCPUs (AMD EPYC), summing to 4.5 min.", "r²SCAN relaxation, 8 runs: from 13 s (9 atoms, 350 k-points, spin-polarised, 6 steps) to 1.7 min (36 atoms, 108 k-points, spin-polarised, 6 steps) on 16 vCPUs (AMD EPYC), summing to 5.6 min.", "r²SCAN single point (18 atoms, 150 k-points, spin-polarised, light settings): 1.9 min on 4 vCPUs (Intel Xeon).", "r²SCAN single point, 3 runs (18 atoms, 216 k-points, spin-polarised, light settings): 49 s to 2.1 min each on 16 vCPUs (AMD EPYC), summing to 4.3 min.", "r²SCAN single point with band energies (9 atoms, 960 k-points, bands at 186 k-points, spin-polarised): 25 s on 16 vCPUs (AMD EPYC).", "Together these used 4.5 vCPU-hours."]}}